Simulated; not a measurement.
{"material": "amorphous Si₄₅H₂₈N₂₇ at 1.981 g/cm³", "nominal_atomic_percent": {"H": 28.0, "N": 27.0, "Si": 45.0}, "how_its_cells_were_made": "Learned potentials (NEPs) cooled 6 melts of about 124 atoms (starting temperature 3100 to 3500 K) at 6.7 to 31 K/ps, at the stated density. Of several coolings of each, the amorphous one of lowest energy was annealed by the learned potential PET-MAD. The amorphous ones were 6 from NEP89. VASP, in r²SCAN+rVV10 without spin, then relaxed each glass's atoms at 0 K. Springs hindered gas molecules from forming while it was hot. The density is an input. So fast a quench leaves far more dangling bonds than a real film has, and the composition may really crystallise or unmix.", "cell": "Number 2 of 5. One cell's values scatter about the glass's.", "atoms_in_the_cell": {"H": 34, "N": 34, "Si": 55}, "structure": {"method": "A learned potential's quench, last relaxed in r²SCAN+rVV10 by our DFT code.", "cubic_cell_side_angstrom": 11.988, "positions_angstrom": {"H": [[7.56, 7.34, 0.75], [0.95, 5.58, 8.57], [4.01, 5.64, 10.03], [7.05, 9.09, 11.08], [6.96, 2.54, 2.48], [0.94, 10.02, 11.08], [0.03, 7.55, 0.09], [2.01, 4.74, 0.01], [2.03, 7.3, 6.32], [3.07, 9.65, 6.44], [5.23, 5.02, 4.2], [5.96, 11.04, 7.25], [5.54, 3.8, 9.86], [2.67, 2.43, 0.59], [9.96, 3.99, 10.54], [4.38, 3.8, 1.37], [1.0, 5.27, 4.53], [4.56, 8.5, 8.53], [5.3, 7.79, 0.15], [0.21, 5.9, 10.9], [5.35, 4.48, 0.2], [7.21, 6.29, 10.57], [8.03, 3.53, 4.49], [7.88, 7.56, 3.26], [5.18, 6.99, 7.08], [0.23, 5.92, 2.66], [9.9, 10.53, 4.9], [7.37, 9.91, 4.46], [6.02, 3.13, 5.43], [8.0, 9.27, 6.26], [5.12, 8.78, 4.51], [2.98, 10.46, 10.9], [8.73, 6.21, 6.2], [7.91, 5.15, 1.58]], "N": [[8.16, 4.92, 0.62], [1.71, 7.64, 7.23], [10.67, 9.71, 0.41], [9.62, 0.23, 1.42], [7.15, 2.4, 11.41], [10.17, 2.32, 3.51], [10.81, 10.43, 9.6], [9.26, 5.56, 8.75], [3.79, 9.06, 8.87], [9.9, 2.68, 0.33], [9.84, 3.07, 6.21], [8.62, 7.88, 8.34], [11.72, 11.07, 2.8], [9.19, 9.74, 2.67], [4.45, 1.3, 11.08], [8.53, 2.73, 8.71], [11.41, 6.13, 6.52], [10.1, 5.17, 4.09], [10.55, 9.49, 7.04], [11.44, 7.71, 8.94], [7.88, 2.48, 2.07], [6.56, 0.75, 9.2], [10.23, 0.69, 7.74], [9.14, 0.64, 10.43], [7.69, 0.97, 6.59], [10.12, 7.2, 1.89], [8.36, 10.79, 8.35], [8.17, 0.25, 3.75], [11.33, 3.59, 8.44], [11.62, 0.3, 11.52], [9.6, 7.19, 11.11], [10.07, 7.92, 4.65], [1.18, 10.05, 8.32], [5.18, 3.67, 0.77]], "Si": [[7.08, 11.81, 7.83], [4.96, 0.12, 4.37], [9.85, 7.12, 9.39], [1.15, 0.08, 5.19], [9.26, 8.08, 3.11], [11.54, 3.17, 6.74], [9.7, 11.65, 9.08], [4.54, 9.81, 3.58], [0.7, 3.18, 9.5], [2.73, 11.78, 1.77], [1.33, 11.8, 8.54], [2.97, 3.28, 5.87], [0.67, 10.1, 4.02], [9.51, 3.54, 4.55], [5.56, 2.11, 0.19], [3.27, 0.95, 5.73], [4.54, 4.6, 9.1], [10.37, 6.38, 5.32], [10.77, 9.41, 5.32], [11.84, 2.6, 2.98], [2.82, 1.14, 11.83], [10.36, 10.68, 1.83], [5.11, 4.31, 5.51], [5.92, 10.43, 1.78], [4.93, 0.34, 9.7], [7.8, 1.69, 9.97], [10.62, 7.93, 0.37], [4.97, 0.57, 2.03], [8.83, 9.36, 7.48], [10.07, 0.98, 11.89], [8.15, 6.33, 7.68], [11.87, 0.86, 7.06], [10.77, 5.62, 2.44], [0.9, 1.0, 10.48], [8.24, 3.2, 0.55], [2.5, 9.48, 2.55], [9.76, 3.96, 9.09], [9.02, 1.32, 2.66], [2.49, 9.1, 7.7], [4.24, 10.1, 10.2], [2.79, 3.18, 8.27], [11.57, 9.39, 8.44], [11.15, 3.75, 1.03], [11.56, 10.56, 11.18], [8.12, 6.43, 11.73], [5.72, 9.17, 11.77], [5.79, 5.66, 7.36], [0.91, 3.83, 4.86], [7.79, 10.58, 3.19], [0.36, 6.69, 7.79], [0.66, 4.57, 11.38], [0.79, 0.5, 2.93], [9.06, 1.89, 7.23], [7.09, 0.62, 5.03], [3.37, 0.87, 8.06]]}}, "density": {"method": "It's an input.", "g_per_cm3": 1.98}, "pressure": {"method": "The static pressure at that density, in r²SCAN+rVV10 by our DFT code.", "known_error": "It was within 1.5 GPa of VASP's in 19 films. It depends on the quench, and isn't a prediction of a deposited film's stress.", "gpa": -2.2}, "thermal_conductivity": {"method": "Calculated by the harmonic theory of Allen and Feldman, in r²SCAN+rVV10 without spin, by our plane-wave PAW DFT code. That relaxed the cell's atoms again at its volume, to 0.003 eV/Å, and found its force constants by perturbation theory, at 500 eV and the k-point (¼, ¼, ¼). They were interpolated to 4×4×4 wavevectors, with the long-ranged forces of the Born charges. A mode's diffusivity sums its couplings to the others by the heat flux, and we gave that sum's delta function a Gaussian's standard deviation of 1.4 meV, which is four spacings of the lower half of the modes. The modes have Bose–Einstein statistics, and the structure is frozen at every temperature. Anharmonicity, the long free paths of sound waves, any electrons' heat and a film's interfaces are left out.", "known_error": "It failed its check, and can read far too low. For 17 films of silicon nitride, silicon and carbon at room temperature, it gave a median 0.7 of the measured value, and 0.4 to 1.0 for eight in ten. It told them apart no better than one constant does. Hydrogenated silicon came out at a third of the measured value, and a bulk diamond-like carbon at under a tenth. Three carbon films read 0.8 to 1.5 at room temperature, and 0.4 to 0.9 at 100 K.", "at_300_k_w_per_m_k": 0.638, "along_x_y_and_z_at_300_k_w_per_m_k": [0.53, 0.636, 0.749], "by_temperature_w_per_m_k": {"100 K": 0.309, "150 K": 0.438, "200 K": 0.528, "250 K": 0.591, "300 K": 0.638, "400 K": 0.7, "500 K": 0.737, "600 K": 0.761}}, "dielectric_response": {"method": "Perturbation theory in r²SCAN+rVV10 by our DFT code, on a shifted 2×2×2 mesh, with the ions' part from the harmonic modes at Γ. One soft mode can dominate that part in a cell.", "known_error": "These weren't checked against measurements, and defect levels in a quenched cell's gap can inflate them. In 16 cells the electronic constant was a median 7% above that of a method in VASP, and the static one 11%.", "electronic_dielectric_constant": 5.13, "static_dielectric_constant": 7.75, "mean_born_charges_e": {"H": -0.36, "N": -2.59, "Si": 1.82}}, "notes_on_the_results": {"remarks": ["One melt gave no relaxation. The relaxation stalled."]}, "run_times": ["r²SCAN+rVV10 relaxation, perturbation theory with a field and Allen–Feldman sums in our DFT code (123 atoms): 1,701 s on 16 vCPUs (AMD EPYC)."]}